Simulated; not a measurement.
{"film": "Ni2Si", "face": "δ-Ni₂Si(100)", "precursor": "Ni(CO)4", "co_reactants": ["SiHCl3", "H2"], "about": "A calculated cycle of thermal atomic layer deposition (ALD), in growth on one face of the film itself, so it says nothing of nucleation on another material. Its values are calculated, and use a measurement only where they say so. The precursor and the process may never have been tried, and volatility wasn't calculated. * marks an adsorbed species, (g) a gas and (s) a solid. Formulas show which atoms are joined, and no multiple bonds.", "caveat": "In rev-vdW-DF2's tests of this slab with Cl, CO and an adatom, a finer k-mesh than the energies' moved an energy of adsorption by up to 0.007 eV (0.5%), a wider cell (where the site was the same) by 0.009 eV (0.7%), and more held layers by 0.07 eV (5.0%), where the percentages are of those energies' mean size. The film is taken to be this form of the crystal, though it may grow in another, or be amorphous.", "series": ["Thermal ALD on δ-Ni₂Si(100) with SiHCl3 and then H2, in which the metal's precursor changes", "Thermal ALD on δ-Ni₂Si(100) from Ni(CO)4, in which the co-reactant changes", "Thermal ALD from Ni(CO)4 and SiHCl3 and then H2, in which the film or its face changes"], "conditions": "Ni(CO)4 at 10 Pa for 2 s, then SiHCl3 at 100 Pa for 10 s, then H2 at 100 Pa for 10 s, each followed by 5 s in vacuum.", "method": {"slab": "The slab was cut from the crystal at rev-vdW-DF2's lattice (a = 5.016, b = 3.715, c = 7.040 Å), and is 6.9 Å thick, with its lowest 44% of atoms held and Ni outermost. In rev-vdW-DF2 it had the lowest surface energy, by only 1 to 3%, of 57 endings of 9 low-index faces that aren't polar, each in its smallest cell, at chemical potentials midway between those of the film's equilibria with its two neighbouring solids.", "dft": "Plane-wave PAW DFT in our DFT code. Each adsorbed fragment and each step was calculated alone on a slab about 11 to 14 Å wide. Learned potentials proposed poses and paths, and rev-vdW-DF2 gave the structures and the adsorbates' harmonic vibrations. r²SCAN+rVV10, optB88-vdW and RPBE are single points on those. optB88-vdW is close kin to rev-vdW-DF2, so their agreement shows little. RPBE has no dispersion, and can leave a molecule unbound on those structures, which acts as a false barrier to its landing, so its kinetics means little for bulky precursors.", "network": "The steps were listed by rule: the loss of each ligand, the scissions of small fragments, chosen transfers of H and of ligands, and the ways to volatile products. A step outside that list may be faster. A metal complex or silane that any of our cycles doses is taken only in the pose in which it lands, even where a step makes it on the face. Some have a form that is lower by 0.2 to about 2 eV, so such a step can be far too slow. No step here joins C* to C2*, which can matter. ", "rates": "Harmonic transition-state theory, on the adsorbates' own modes less a saddle's lowest, with those under 50 cm⁻¹ raised to that, and ideal gases with their full entropy. There's no tunnelling, and equivalent paths count once. Diffusion and a molecule's landing in its adsorbed state are assumed to have no barrier. An atom joins or leaves a solid, with no barrier, as a bare adatom. On a flat face a lone one usually lies well above the solid, so the last ligand may leave more easily at a real step or island. A metal atom can also do so with one of the face's O, as at a kink, and in a further run with one halogen. Either can give etching, which may or may not be real. Where DFT's layers of a compound film's own elements, or of Al or Zn, gather into islands, atoms also pass straight between those and the solids, which can speed etching as well as growth, though a step's values are a lone adatom's. Other atoms first have to leave theirs.", "simulation": "Our own mean-field rate equations, with 15 sites a nm² and nothing fitted to measurements, ran from the clean face for up to 100 cycles. Residues can go on building up for thousands, so even a growth that isn't marked as still changing may later fall, or stop. By-products never return, one with a metal, Si or B but no C or H leaves no faster than its vapour pressure in that functional allows (where it isn't also a reactant, and the calculated solids and 100 Pa of O2 can make it up; RPBE's is often many powers of ten above the others', and can give false etching), and the face keeps its structure. In a cycle, residues stay on top and block the face, and a solid that their chemical potentials favour is only noted. The precursor was also run by itself, on the steps that all its cycles on this face share, and once more with its metal's carbides, nitrides, oxides and phosphides free to grow and one atomic layer of the film within reach. Any carbon of its own can also become graphite, with no barrier, in a third such run, and in no other. In those three its own O, and its N except on a nitride, are crowded as its other fragments are. No other solid has a surface of its own, so the model can miss the growth of an oxide that ends a real window. The cycles ended sooner only where they repeated exactly, or were very slow to integrate. Any others are marked as still changing if their deposit varied by over 5% plus 0.005 atoms a nm² in the last 30, unless they swing. A swing's mean can depend on the time steps. The metal and each calculated compound of the film's two elements can grow, with no barrier to nucleation or to mixing, though a bare metal atom reaches a compound only through its pure solid, and one atomic layer of the earlier film can react in each cycle, or in the whole of a reactant's run by itself. Many windows rest on that depth. Si or B that nothing takes up stays adsorbed, so its dose limits itself by assumption. Bare foreign adatoms that are under 1e-20 a site name no solid, unless the face also holds islands of them, or bare carbon chains.", "crowding": "A fragment's binding weakens as in DFT's layers of it, or of one with the same two or more atoms other than H, and steeply beyond the densest, which a small cell can make too sharp for a large ligand. Any other, and NH3, is raised by the layer's spreading pressure times its van der Waals footprint, and if it's volatile by at most its binding. Any attraction in DFT's layers is left out, unless single atoms gather into islands. A gas with a calculated vapour pressure counts as volatile above 1e-4 Pa, a sharp switch that can itself start or stop the growth. Only this cycle's own layers lend their curves, so another cycle on this face may crowd the same fragment differently. A molecule that may lie on top of the layer takes almost no room, so one that evaporates slowly can pile up past a layer. A metal complex's saddle is raised as its reactants are, and any other by the mean of its two sides. There are no hydrogen bonds between unlike species, so NH3 and H2O are hindered too much. In 5678 of our rev-vdW-DF2 calculations of a fragment or a saddle in a layer of another, made after this rule was chosen, the mean rise was 0.52 eV, and 0.80 eV by this rule, whose mean error was 0.50 eV (77% of the rises' mean size). 40% of those layers were of O, CO, Cl or F, and 75% on pure metals. A full layer can jam, since a step's products need their whole size in it, which can give a false lack of growth. Growth can be very sensitive to those sizes: making one residue 7% smaller cut one cycle's a hundredfold, and giving fragments that differ only in H their own sizes, in place of one, moved some onsets by over 200 K, in several functionals alike. The model also assumes that H crowds only H, that bare metal atoms crowd only each other, that a co-reactant's own O, N, halogen, Si, B, Al or Zn species crowd only each other (but for O beside a halide or oxide precursor), and that all the rest crowd each other. In DFT's layers those groups do crowd each other. The assumption stands in for a real layer's defects and for reactions on top of it, so the groups' amounts can add up to more than a real face holds. One further run has a single group."}, "checks_against_measurements": ["This model missed our pass mark against published processes (70% of each outcome right, and temperatures within 50 K, better than guessing their median and 75% in order). So did an earlier version, whose cases guided its changes. It ran at its own doses, on flat faces, and is fitted to no case, but wasn't built blind to any. Growth counted, self-limited or not, at any temperature that the paper tried, unless one foreign solid stayed favoured. The figures are rev-vdW-DF2's. Its new cases are too few for a pass. Of 6 processes that grew the metal, it grew it in 3, but all of those are just old cases with one more dose. In 6 that grew an oxide or a nitride, it grew no metal, but nothing else either. For 7 precursors, its temperatures of decomposition were a mean 219 K from the published ones (42% of the absolute temperature; +162 K with its sign), or 120 K (23%; +40 K) if their carbon can become graphite, against 85 K for guessing their median. Many of the published ones are only upper bounds, and one is disputed. On the old cases, which are no test of the changes, it grew the metal in 19 of the 24 that did (RPBE in 4, and rev-vdW-DF2 in 2 if every adsorbate crowds every other), and wrongly in 3 of the 11 that didn't. It was off by 78 K (16%; +58 K) in 18 lowest reported temperatures of growth, against 47 K for guessing, and by 267 K (50%; +255 K) in 8 of decomposition, or 126 K (24%; +37 K) with graphite, against 86 K. Temperatures outside 50 to 650 °C count as those ends, and without graphite 9 of the 15 precursors didn't decompose below 650 °C. Most of the processes that grew the metal burn the ligands of Ru, Rh or Ir, and none confirms the model's growth from a chloride, or of a silicide or an aluminide.", "Against the tabulated enthalpies of 26 whole reactions of 12 precursors (halides, carbonyls and RuO₄), for each molecule of precursor, the mean absolute error was 1.57 eV (47% of the mean size) in rev-vdW-DF2, 1.59 (47%) in r²SCAN+rVV10, 1.94 (57%) in optB88-vdW and 1.76 (52%) in RPBE. Every one was too far uphill in every method, so the methods' spread doesn't show this error. VASP repeated three of them in all but RPBE, and was a further 0.05 to 0.36 eV uphill (2% to 13% of the error). In rev-vdW-DF2, 93 differences between them of over 0.3 eV (5.1 on average) were 15% off, and 95% had the right sign. So rev-vdW-DF2 missed our pass mark (0.5 eV and 15%). For 3 that burn two precursors' ligands, the mean absolute error was 5.53 eV (8.9% of the mean size) in rev-vdW-DF2, 4.46 (7.1%) in r²SCAN+rVV10, 5.67 (9.1%) in optB88-vdW and 4.88 (7.8%) in RPBE. So rev-vdW-DF2 missed our pass mark (the same).", "Against 15 barriers of small molecules on Ru, Rh, Ir and NiAl, derived from measurements (three are those of functionals that match molecular beams, one of them RPBE), the mean absolute error was 0.41 eV (46% of the mean size) in rev-vdW-DF2, 0.50 (55%) in r²SCAN+rVV10, 0.35 (39%) in optB88-vdW and 0.16 (18%) in RPBE. On average rev-vdW-DF2 put the 7 from the gas 0.56 eV (77%) too low, the 5 splittings on the surface 0.29 eV (31%) too low and the 3 recombinations 0.28 eV (22%) too high. In rev-vdW-DF2, 29 differences between them of over 0.2 eV (0.87 on average) were 58% off, and 86% had the right sign. So rev-vdW-DF2 missed our pass mark (0.2 eV and 25%, with differences under 50% off and 85% right in sign). RPBE met it. Trends between faces are barely tested. No measured case had a halogen, a precursor or a large ligand, or was on Mo or a silicide.", "Against 9 binding energies of H, O and small molecules on Ru, Rh and Ir, derived from measurements, the mean absolute error was 0.33 eV (29% of the mean size) in rev-vdW-DF2, 0.49 (43%) in r²SCAN+rVV10, 0.33 (29%) in optB88-vdW and 0.29 (25%) in RPBE. In rev-vdW-DF2, all of them were too strong. RPBE's error is mostly that of NH₃ and two alkanes, which it binds too weakly or not at all. In rev-vdW-DF2, 7 differences between them of over 0.2 eV (0.61 on average) were 25% off, and 100% had the right sign. So rev-vdW-DF2 missed our pass mark (0.2 eV and 25%, with differences under 50% off and 85% right in sign). Trends between faces are barely tested. No measured case had a halogen, a precursor or a large ligand, or was on Mo or a compound."], "this_network": {"fragments": 57, "steps": {"with a saddle": 82, "with no saddle on their lowest proposed path": 1, "dropped, since a fragment of theirs falls apart by itself": 1}, "layers": 16}, "how_steps_are_given": "Each functional's list is the reaction energy and the barrier (electronic, in eV), and log10 of the rate constant per second at 200, 300 and 400 °C. All are for the bare face, and count from reactants that lie apart, so crowding changes them. A rate is the constant times each reactant's coverage, and a landing's is for one site at its dose's pressure. The bonds and the prefactor are rev-vdW-DF2's, and the prefactor goes with the electronic barrier at 300 °C. The lists of fastest steps rank only scissions, chosen transfers and desorption, and not additions or most other reverse steps, which may be faster.", "cycle": {"simulation": "rev-vdW-DF2's at 50 °C", "outcome": "unlimited growth, off the film's composition, with solid SiO2 favoured", "its last cycle's balance for each Ni atom, to two figures, without traces but with side reactions, which an endless supply of gas can make huge": "Ni(CO)4(g) → Ni(s) + 4 CO(g)", "route": "One closed route along that cycle's net flows, for one unit of Ni. Others run beside it, so its net reaction needn't be the balance. On balance this route takes up no SiHCl3 and H2.", "net": {"reaction": "Ni(CO)4(g) → Ni(s) + 4 CO(g)", "electronic energy, and free energy at 200, 300 and 400 °C with each gas at 1 bar, in eV": {"rev-vdW-DF2": [2.85, 0.69, 0.28, -0.12], "r²SCAN+rVV10": [2.96, 0.81, 0.4, 0.0], "optB88-vdW": [2.76, 0.6, 0.19, -0.21], "RPBE": [2.65, 0.5, 0.09, -0.31]}, "agreement": "The functionals agree on the sign at 300 °C, where they differ by up to 0.31 eV, or 129% of its mean size.", "by_other_methods": {"about": "Enthalpy at 298 K, partly from measurement. The gases and the solid's free atoms are in each method, in Gaussians, with rev-vdW-DF2's vibrations. The atoms condense by their elements' measured enthalpies of sublimation (CRC Handbook, 2000), and a compound forms from its elements in rev-vdW-DF2. It has no spin–orbit coupling, whose lowering of a heavy atom would put deposition further downhill. No rate or simulation uses it. Against the tabulated enthalpies of 12 reductions of gaseous halides and oxides by H₂, the mean absolute error was 0.46 eV (20% of the mean size) in ωB97M-V, 0.55 (23%) in ωB97M(2) and 0.35 (15%) in CCSD(T). So ωB97M-V missed our pass mark (0.5 eV and 15%). On the 26 reactions by which the slabs' methods were checked, the mean absolute error was 0.72 eV (21% of the mean size) in ωB97M-V, 0.85 (25%) in ωB97M(2) and 0.32 (9.4%) in CCSD(T). On the 3 that burn ligands, the mean absolute error was 1.68 eV (2.7% of the mean size) in ωB97M-V, 1.68 (2.7%) in ωB97M(2) and 0.32 (2.1%) in CCSD(T) (on the 1 that gave a value). No scored case had Rh or Ir. The double hybrid ωB97M(2) can break down on Ni and Co complexes: it gives 4.0 eV for Ni(CO)4 → Ni + 4 CO, over twice CCSD(T)'s 1.9. No scored case had Co.", "enthalpy_at_25_°C_eV": {"CCSD(T)": 1.86, "ωB97M-V": 0.74, "ωB97M(2)": 4.01}}}, "doses": [{"dose": "Ni(CO)4", "sum": "Ni(CO)4(g) → Ni(s) + 4 CO(g)", "steps": [{"step": "Ni(CO)4(g) → Ni(CO)4*", "rev-vdW-DF2": [-2.02, 0.0, 3.8, 3.7, 3.7], "r²SCAN+rVV10": [-2.21, 0.0, 3.8, 3.7, 3.7], "optB88-vdW": [-2.09, 0.0, 3.8, 3.7, 3.7], "RPBE": [-0.99, 0.0, 3.8, 3.7, 3.7]}, {"step": "Ni(CO)4* → Ni(CO)3* + CO*, with no saddle by assumption", "note": "Many starts of Ni(CO)4* fell apart as they relaxed on the learned potential PET-MAD, so the simulation lets it split and rejoin with no saddle, beside any path that has one. DFT didn't test that.", "reaction_energy_eV": {"rev-vdW-DF2": -1.9, "r²SCAN+rVV10": -2.14, "optB88-vdW": -1.71, "RPBE": -1.65}}, {"step": "Ni(CO)3* → Ni(CO)2* + CO*", "rev-vdW-DF2": [-0.22, 0.37, 9.1, 9.8, 10.3], "r²SCAN+rVV10": [-0.23, 0.46, 8.2, 9.1, 9.7], "optB88-vdW": [-0.18, 0.33, 9.6, 10.2, 10.7], "RPBE": [-0.34, 0.28, 10.2, 10.7, 11.1], "bonds_at_the_saddle": "Ni–C 3.56 Å", "log10_prefactor": 13.1}, {"step": "Ni(CO)2* → Ni(CO)* + CO*", "rev-vdW-DF2": [-0.34, 0.15, 11.5, 11.8, 12.0], "r²SCAN+rVV10": [-0.34, 0.14, 11.5, 11.8, 12.0], "optB88-vdW": [-0.42, 0.08, 12.2, 12.4, 12.5], "RPBE": [-0.48, 0.09, 12.1, 12.3, 12.4], "bonds_at_the_saddle": "Ni–C 2.24 Å", "log10_prefactor": 13.1}, {"step": "Ni(CO)* → Ni* + CO*", "rev-vdW-DF2": [0.04, 0.47, 7.5, 8.4, 9.0], "r²SCAN+rVV10": [0.05, 0.45, 7.8, 8.7, 9.2], "optB88-vdW": [0.04, 0.52, 7.0, 8.0, 8.7], "RPBE": [0.02, 0.52, 7.1, 8.1, 8.7], "bonds_at_the_saddle": "Ni–C 2.55 Å", "log10_prefactor": 12.6}, {"step": "CO* → CO(g)", "times": "4", "rev-vdW-DF2": [1.84, 1.84, -3.3, 0.0, 2.2], "r²SCAN+rVV10": [2.01, 2.01, -5.1, -1.6, 0.9], "optB88-vdW": [1.78, 1.78, -2.7, 0.4, 2.6], "RPBE": [1.5, 1.5, 0.3, 2.9, 4.7], "log10_prefactor": 16.1}, {"step": "Ni* → Ni(s)", "reaction_energy_eV": {"rev-vdW-DF2": -0.06, "r²SCAN+rVV10": -0.2, "optB88-vdW": -0.02, "RPBE": 0.08}}]}]}, "competing_reactions": {"fastest_steps_of_each_reactant_and_ligand": {"Ni(CO)4*": [{"step": "Ni(CO)4* → Ni(CO)3* + CO*", "note": "Its lowest proposed path had no saddle. Any further barrier is the height of a pose on that path over the lowest one.", "rev-vdW-DF2": [-1.9, 0.08, 11.2, 11.3, 11.4], "r²SCAN+rVV10": [-2.14, 0.0, 12.8, 12.6, 12.5], "optB88-vdW": [-1.71, 0.21, 9.9, 10.2, 10.5], "RPBE": [-1.65, 0.41, 7.7, 8.4, 8.9], "log10_prefactor": 12.0}, {"step": "Ni(CO)4* → Ni(CO)4(g)", "rev-vdW-DF2": [2.02, 2.02, -4.0, -0.4, 2.1], "r²SCAN+rVV10": [2.21, 2.21, -6.0, -2.0, 0.7], "optB88-vdW": [2.09, 2.09, -4.6, -0.9, 1.7], "RPBE": [0.99, 0.99, 7.1, 8.7, 9.9], "log10_prefactor": 17.4}], "SiHCl3*": [{"step": "SiHCl3* → SiCl3* + H*", "rev-vdW-DF2": [-0.25, 0.04, 12.9, 13.0, 13.0], "r²SCAN+rVV10": [-0.22, 0.06, 12.7, 12.8, 12.9], "optB88-vdW": [-0.24, 0.03, 13.0, 13.0, 13.0], "RPBE": [-0.23, 0.06, 12.6, 12.7, 12.8], "bonds_at_the_saddle": "Si–H 2.23 Å", "log10_prefactor": 13.3}, {"step": "SiHCl3* → SiHCl2* + Cl*", "rev-vdW-DF2": [-0.68, 0.26, 9.6, 10.1, 10.4], "r²SCAN+rVV10": [-0.83, 0.28, 9.4, 9.9, 10.3], "optB88-vdW": [-0.53, 0.28, 9.4, 9.9, 10.3], "RPBE": [-0.44, 0.3, 9.2, 9.7, 10.1], "bonds_at_the_saddle": "Si–Cl 2.37 Å", "log10_prefactor": 12.4}, {"step": "SiHCl3* → SiHCl3(g)", "rev-vdW-DF2": [1.57, 1.57, 0.3, 3.1, 5.0], "r²SCAN+rVV10": [1.81, 1.81, -2.3, 1.0, 3.2], "optB88-vdW": [1.52, 1.52, 0.9, 3.6, 5.4], "RPBE": [0.62, 0.62, 10.4, 11.4, 12.1], "log10_prefactor": 16.9}], "H2*": [{"step": "H2* → 2 H*", "rev-vdW-DF2": [0.04, 0.44, 9.3, 10.0, 10.5], "r²SCAN+rVV10": [0.05, 0.41, 9.6, 10.2, 10.7], "optB88-vdW": [0.09, 0.48, 8.9, 9.6, 10.2], "RPBE": [0.01, 0.48, 8.9, 9.7, 10.2], "bonds_at_the_saddle": "H–H 1.59 Å", "log10_prefactor": 13.9}, {"step": "H2* → H2(g)", "rev-vdW-DF2": [0.58, 0.58, 9.0, 9.9, 10.6], "r²SCAN+rVV10": [0.73, 0.73, 7.4, 8.6, 9.5], "optB88-vdW": [0.52, 0.52, 9.7, 10.5, 11.1], "RPBE": [0.37, 0.37, 11.2, 11.7, 12.1], "log10_prefactor": 15.0}], "CO*": [{"step": "CO* → CO(g)", "values": "as above"}, {"step": "CO* → C* + O*", "rev-vdW-DF2": [1.3, 2.29, -12.4, -8.3, -5.4], "r²SCAN+rVV10": [1.13, 2.31, -12.7, -8.5, -5.5], "optB88-vdW": [1.38, 2.23, -11.8, -7.8, -4.9], "RPBE": [1.65, 2.73, -17.1, -12.2, -8.7], "bonds_at_the_saddle": "C–O 1.96 Å", "log10_prefactor": 11.9}]}, "the_precursor_alone": {"about": "One dose and purge of the precursor on the clean face at 400 °C, in rev-vdW-DF2's simulation.", "gases_given_off_less_taken_up_per_nm2": {"CO(g)": 620000, "Ni(CO)4(g)": -160000}, "left_on_each_nm2": {"Ni*": 3.9}, "one_of_its_routes": "Ni(CO)4(g) → Ni(s) + 4 CO(g)", "steps": [{"step": "Ni(CO)4(g) → Ni(CO)4*", "values": "as above"}, {"step": "Ni(CO)4* → Ni(CO)3* + CO*, with no saddle by assumption", "values": "as above"}, {"step": "Ni(CO)3* → Ni(CO)2* + CO*", "values": "as above"}, {"step": "Ni(CO)2* → Ni(CO)* + CO*", "values": "as above"}, {"step": "Ni(CO)* → Ni* + CO*", "values": "as above"}, {"step": "CO* → CO(g)", "times": "4", "values": "as above"}, {"step": "Ni* → Ni(s)", "values": "as above"}]}, "by_thermodynamics": {"about": "Each reactant's most favourable overall reaction by itself or with the film, whatever its rate, among the calculated solids and this network's gases, by rev-vdW-DF2's free energy at 300 °C.", "Ni(CO)4": {"reaction": "74/7 Ni2Si(s) + Ni(CO)4(g) → 5/7 Ni31Si12(s) + 2 SiO2(s) + 4 C(s)", "electronic energy, and free energy at 200, 300 and 400 °C with each gas at 1 bar, in eV": {"rev-vdW-DF2": [-9.59, -7.83, -7.49, -7.15], "r²SCAN+rVV10": [-10.55, -8.79, -8.45, -8.11], "optB88-vdW": [-10.3, -8.54, -8.2, -7.86], "RPBE": [-7.11, -5.35, -5.01, -4.67]}, "agreement": "The functionals agree on the sign at 300 °C, where they differ by up to 3.44 eV, or 47% of its mean size."}, "SiHCl3": {"reaction": "1/4 Ni2Si(s) + SiHCl3(g) → 1/2 NiSi(s) + 3/4 SiCl4(g) + 1/2 H2(g)", "electronic energy, and free energy at 200, 300 and 400 °C with each gas at 1 bar, in eV": {"rev-vdW-DF2": [-0.1, -0.16, -0.17, -0.18], "r²SCAN+rVV10": [-0.08, -0.15, -0.16, -0.17], "optB88-vdW": [-0.07, -0.13, -0.14, -0.15], "RPBE": [0.0, -0.07, -0.07, -0.08]}, "agreement": "The functionals agree on the sign at 300 °C, where they differ by up to 0.10 eV, or 74% of its mean size."}, "H2": "none"}, "decomposition_in_the_gas": {"method": "Single points in Gaussian bases in our DFT code, on PBE0-D3(BJ) structures, for the single steps that a search with the learned potential OrbMol-v2 found likeliest. Saddles have transition-state theory's rates, and bonds that break without one a ceiling, from rejoining at every collision. The rates are for 10 Pa of the vapour in 100 Pa of N2, and are forward ones alone, so less is lost where the products rejoin. Surfaces, chains and routes of several steps aren't counted, and can be far faster. Against 5 measured rates of silanes' and aluminium alkyls' eliminations at high pressure, the rates were off by a mean factor of 18.1 in ωB97M-V, 19.8 in PBE0-D3(BJ) and 86.0 in r²SCAN-D4. As free-energy barriers, in ωB97M-V, 8 differences between them of over 0.2 eV (0.68 on average) were 29% off, and 100% had the right sign. So ωB97M-V missed our pass mark (tenfold, with differences under 50% off and 85% right in sign). No transition metal's rate was checked, nor the slowing at low pressure. These rates aren't in the simulation.", "Ni(CO)4": {"fastest_at_400_°C": "Ni(CO)4 → Ni(CO)3 + CO", "doubts": ["Some of these results are doubtful; see the notes after them."], "log10 of a ceiling on the calculated channels' forward rate per second at 200, 300 and 400 °C": {"ωB97M-V": [4.4, 5.4, 6.0], "PBE0-D3(BJ)": [3.4, 4.7, 5.5], "r²SCAN-D4": [1.8, 3.6, 4.7], "ωB97M(2)": [0.3, 2.5, 3.9], "CCSD(T)": [2.6, 4.2, 5.1]}, "notes_on_the_results": {"doubts": ["ωB97M-V's energy of Ni(CO)4 → Ni(CO)3 + CO is 29 kJ/mol below CCSD(T)'s 131 (both electronic), so the main value is unsure."]}}, "SiHCl3": {"fastest_at_400_°C": "SiHCl3 → SiCl2 + HCl", "log10 of the calculated channels' forward rate per second at 200, 300 and 400 °C": {"ωB97M-V": [-18.0, -12.5, -8.6], "PBE0-D3(BJ)": [-16.2, -11.0, -7.4], "r²SCAN-D4": [-15.6, -10.5, -7.0], "ωB97M(2)": [-18.8, -13.1, -9.2], "CCSD(T)": [-18.4, -12.8, -8.9]}}, "H2": {"fastest_at_400_°C": "H2 → 2 H", "log10 of a ceiling on the calculated channels' forward rate per second at 200, 300 and 400 °C": {"ωB97M-V": [-39.8, -31.6, -25.8], "PBE0-D3(BJ)": [-38.0, -30.1, -24.5], "r²SCAN-D4": [-39.4, -31.3, -25.6], "ωB97M(2)": [-39.8, -31.6, -25.8], "CCSD(T)": [-40.2, -31.9, -26.1]}}}}, "simulated_growth": {"about": "Simulated every 25 °C. Growth is the metal's atoms a nm² in the last cycle, and counts from 0.15. It's unlimited, as in chemical vapour deposition, if it's over 30 or if a dose of the precursor by itself still deposits over a quarter as much after 200 to 1,900 s of it, on the shared steps, which lack any traps or routes that this cycle's add. That deposit may then still be changing, by tenfold or more. What one reactant deposits otherwise is named at about that share, and etching is a net loss of the metal. Such rates assume an endless supply of gas. Self-limited growth needn't be saturated, since the cycle may clear the residues that stop a reactant by itself. A window is where growth is self-limited, the metal's share of the deposit is within 9 at.% of the film's, the precursor doesn't go on depositing with its residues, and no foreign solid is named. One is named only if it's favoured at the end of every dose (in unlimited growth, of the precursor's), among the elements and the incomplete set of compounds, nearly all binary, that were calculated. The face also has to hold over one atom a nm² of each of its foreign elements, even if only in whole ligands, so a solid may be favoured within a window too. Of several, the one that gains most for each of its atoms is named, though another may be more stable. All four functionals put every checked deposition from a halide, a carbonyl or RuO4 too far uphill, by about half of its enthalpy's mean size, so a lack of growth, or etching, may be false even where they agree.", "doubt": "Any metal from the precursor by itself grows at this compound face's rates, though it would soon cover the face, so such growth may be false. The precursor's carbon has no sink in the model's main runs, so any that stays shuts the face, and limits the growth by assumption. A lack of deposition by the precursor alone, or a window's upper end, is therefore no sign that it's stable. In the other limit, if its carbon can also become graphite with no barrier, which may be too easy, the precursor alone first goes on depositing at 50 °C in rev-vdW-DF2. Only bare C atoms and chains become graphite, so any other fragments can jam the face, and delay that by over 100 K. NiCl2 leaves as fast as its vapour pressure in the model allows at 325 to 600 °C in r²SCAN+rVV10. That rate is an upper bound, and the pressure can be several powers of ten off, so any etching, onset or end of growth there is unsure.", "rev-vdW-DF2": {"outcomes": {"50 to 125 °C": "unlimited growth, off the film's composition, with solid SiO2 favoured", "150 to 625 °C": "unlimited growth, off the film's composition, with solid C favoured", "650 °C": "unlimited growth, with solid C favoured"}, "°C": [100, 150, 200, 250, 300, 350, 400], "Ni in a cycle": [1600, 10000, 51000, 150000, 170000, 160000, 160000], "Si in a cycle": [0.11, 0.86, 1.5, 4.6, 15, 52, 170], "Ni from the precursor alone, with no sink for its carbon": [1600, 10000, 51000, 150000, 170000, 160000, 160000], "Ni from the precursor alone, if its residues can form solids, and its carbon graphite, with no barrier": [1600, 10000, 51000, 150000, 170000, 160000, 160000], "C left in broken ligands by its first dose": [0, 0, 0, 0, 0, 0, 0]}, "r²SCAN+rVV10": {"outcomes": {"50 to 100 °C": "unlimited growth, off the film's composition, with solid SiO2 favoured", "125 to 550 °C": "unlimited growth, off the film's composition, with solid C favoured", "575 to 650 °C": "unlimited growth, with solid C favoured"}, "°C": [100, 150, 200, 250, 300, 350, 400], "Ni in a cycle": [680, 4600, 22000, 91000, 160000, 160000, 160000], "Si in a cycle": [0.11, 0.86, 1.9, 6.3, 25, 100, 340], "Ni from the precursor alone, with no sink for its carbon": [680, 4600, 22000, 91000, 160000, 160000, 160000], "Ni from the precursor alone, if its residues can form solids, and its carbon graphite, with no barrier": [680, 4600, 22000, 91000, 160000, 160000, 160000], "C left in broken ligands by its first dose": [0, 0, 0, 0, 0, 0, 0]}, "optB88-vdW": {"outcomes": {"50 to 75 °C": "unlimited growth, off the film's composition, with solid SiO2 favoured", "100 to 600 °C": "unlimited growth, off the film's composition, with solid C favoured", "625 °C": "unlimited growth, with solid C favoured", "650 °C": "unlimited growth"}, "°C": [100, 150, 200, 250, 300, 350, 400], "Ni in a cycle": [5700, 35000, 130000, 170000, 170000, 160000, 160000], "Si in a cycle": [0.034, 0.4, 1.2, 2.9, 7.0, 21, 98], "Ni from the precursor alone, with no sink for its carbon": [5700, 35000, 130000, 170000, 170000, 160000, 160000], "Ni from the precursor alone, if its residues can form solids, and its carbon graphite, with no barrier": [5700, 35000, 130000, 170000, 170000, 160000, 160000], "C left in broken ligands by its first dose": [0, 0, 0, 0, 0, 0, 0]}, "RPBE": {"outcomes": {"50 to 275 °C": "unlimited growth, off the film's composition", "300 to 500 °C": "unlimited growth, off the film's composition, with solid C favoured", "525 to 600 °C": "unlimited growth, off the film's composition", "625 to 650 °C": "unlimited growth"}, "°C": [100, 150, 200, 250, 300, 350, 400], "Ni in a cycle": [59, 320, 1700, 7400, 28000, 84000, 130000], "Si in a cycle": [0.17, 0.87, 2.0, 6.6, 57, 420, 1600], "Ni from the precursor alone, with no sink for its carbon": [59, 320, 1700, 7500, 28000, 84000, 140000], "Ni from the precursor alone, if its residues can form solids, and its carbon graphite, with no barrier": [59, 320, 1700, 7500, 28000, 84000, 140000], "C left in broken ligands by its first dose": [0, 0, 0, 0, 0, 0, 0]}, "rev-vdW-DF2, if every adsorbate crowds every other": {"50 to 175 °C": "unlimited growth, off the film's composition", "200 to 575 °C": "unlimited growth, off the film's composition, with solid C favoured", "600 to 650 °C": "unlimited growth, off the film's composition"}, "rev-vdW-DF2, if a metal atom can join or leave the film with one halogen, as at a kink": {"50 to 125 °C": "unlimited growth, off the film's composition, with solid SiO2 favoured", "150 to 625 °C": "unlimited growth, off the film's composition, with solid C favoured", "650 °C": "unlimited growth, with solid C favoured"}}, "one_simulated_cycle": {"about": "Cycle 8 of rev-vdW-DF2's simulation at 50 °C, on each nm². Only the largest amounts are given.", "doses": [{"dose": "Ni(CO)4", "gases_given_off_less_taken_up": {"CO(g)": 730, "Ni(CO)4(g)": -180}, "left_after_its_purge": {"NiCl2*": 3.7, "Ni(CO)3*": 2.8, "Ni*": 2.0, "CO*": 0.75, "Ni(CO)*": 0.19}, "change_in_solids": {"Ni(s)": 180}}, {"dose": "SiHCl3", "gases_given_off_less_taken_up": {"CO(g)": 0.18, "SiHCl3(g)": -0.0085}, "left_after_its_purge": {"NiCl2*": 3.7, "Ni(CO)3*": 2.6, "Ni*": 2.0, "CO*": 0.93, "Ni(CO)*": 0.36}, "change_in_solids": {}}, {"dose": "H2", "gases_given_off_less_taken_up": {"CO(g)": 0.1, "HCl(g)": 0.014, "H2(g)": -0.0078}, "left_after_its_purge": {"NiCl2*": 3.7, "Ni(CO)3*": 2.5, "Ni*": 2.0, "CO*": 1.0, "Ni(CO)*": 0.47}, "change_in_solids": {}}]}, "simulated_window_up_to_400_°C": {"rev-vdW-DF2": "none", "r²SCAN+rVV10": "none", "optB88-vdW": "none", "RPBE": "none", "agreement": "No functional has one.", "rev-vdW-DF2, if every adsorbate crowds every other": "none", "rev-vdW-DF2, if a metal atom can join or leave the film with one halogen, as at a kink": "none"}}